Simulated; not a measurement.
{"formula": "NbVWMo2", "space_group": "P2_1/m", "property": "Bader charges", "method": {"name": "r²SCAN, with Bader's analysis of the density", "program": "our DFT code", "known_error": "In our tests on over 100 crystals, our DFT code's and VASP's mean charges of an element differed by 0.01 e in the median, and by about 0.3 e at most, in perchlorates, where our DFT code's match a calculation with all the electrons."}, "notes": ["A Bader charge is not an oxidation state: in a salt it's usually smaller, and in an alloy it also counts how the atoms share the space.", "Our own script averages the atoms' charges, and gives any maximum of the density on a bond between two like atoms of a non-metal or metalloid to those atoms.", "Electrons between the atoms, as in an electride, count as an atom's unless the density has a maximum there.", "The values leave out spin–orbit coupling."], "values": {"mean_charges_e": {"Nb": 0.49, "V": 0.66, "W": -0.61, "Mo": -0.27}, "mean_basin_volumes_Å3": {"Nb": 14.9, "V": 11.2, "W": 18.5, "Mo": 16.8}}, "structure": {"cell": {"a": 5.225, "b": 4.468, "c": 6.84, "beta": 101.78}, "sites": [["Nb", "2e", 0.0469, 0.25, 0.349], ["V", "2e", 0.2565, 0.25, 0.7551], ["W", "2e", 0.6445, 0.25, 0.5502], ["Mo", "2e", 0.4521, 0.25, 0.1467], ["Mo", "2e", 0.8475, 0.25, 0.9493]], "relaxed_in": "r²SCAN", "starting_structure": "a calculated one from the Alexandria database"}, "ground_state": {"method": "r²SCAN", "program": "our DFT code", "energy_above_hull_meV_per_atom": 48, "magnetic_order": "none"}, "run_times": {"this_property": ["Our DFT code, r²SCAN single point with Bader charges (10 atoms, 560 k-points): 22 s on 16 vCPUs (AMD EPYC)."]}}